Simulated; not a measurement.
{"formula": "TbBi2O4Cl", "space_group": "P4/mmm", "property": "effective masses", "method": {"name": "r²SCAN without spin–orbit coupling or phonons, as the bare bands' conductivity masses, averaged over each edge's carriers at 300 K", "program": "Our DFT code and BoltzTraP2 26.3.1", "known_error": "We have no test with 4f electrons in the core, and in our tests against HSE06 with spin–orbit coupling, r²SCAN's mean masses were 8% off for the electrons of 12 semiconductors and 13% off for the holes of nine, which were mostly too light."}, "notes": ["A carrier's mass is the harmonic mean over directions.", "The distance to the next band is the least at one k-point, among the states within 0.1 eV of the edge.", "Spin–orbit coupling on its heavy atoms can change the masses markedly.", "Real 4f levels, which are left out, can lie within the gap, and then take the place of a band edge.", "The remaining notes are on the crystal's structure and ground state.", "Tb is calculated as trivalent, with its 4f electrons held in the core, so their moment and levels are left out. Its PAW file is pslibrary's, regenerated with an added f projector that was set by agreement with VASP.", "The gap in r²SCAN is typically 20 to 30% too narrow, by our tests.", "With spin–orbit coupling a gap in r²SCAN is usually too narrow, so it needn't be nearer the real one than the gap without.", "The ground state's values with spin–orbit coupling are our DFT code's without it, plus the changes that VASP finds in r²SCAN, since our DFT code can't add it with our PAW files that hold 4f electrons in the core."], "caution": "The crystal's structure or ground state is in some doubt; see the notes after the results.", "structure": {"cell": {"a": 3.868, "c": 8.989}, "sites": [["Tb", "1a", 0, 0, 0], ["Bi", "2h", 0.5, 0.5, 0.2776], ["O", "4i", 0, 0.5, 0.1547], ["Cl", "1b", 0, 0, 0.5]], "relaxed_in": "r²SCAN", "starting_structure": "a measured one from the Crystallography Open Database"}, "values": {"electron_mass_mₑ": 0.29, "electron_masses_by_direction_mₑ": {"in the ab plane": 0.25, "along c": 0.46}, "electron_density_of_states_mass_mₑ": 0.3, "effective_density_of_conduction_states_at_300_K_per_cm3": 4.1e+18, "conduction_bottom_at": "Γ", "distance_to_the_next_conduction_band_eV": 2.29, "hole_mass_mₑ": 1.1, "hole_masses_by_direction_mₑ": {"in the ab plane": 0.97, "along c": 1.4}, "hole_density_of_states_mass_mₑ": 2.1, "effective_density_of_valence_states_at_300_K_per_cm3": 7.4e+19, "valence_top_at": "R", "distance_to_the_next_valence_band_eV": 0.57}, "ground_state": {"method": "r²SCAN", "program": "our DFT code", "energy_above_hull_meV_per_atom": 0, "magnetic_order_without_4f_moments": "none"}, "notes_on_the_results": {"notes": ["The remaining notes are on the crystal's structure and ground state.", "The ground state's band edges weren't searched for again with spin–orbit coupling, so its gap with that may be too wide."]}, "run_times": {"this_property": ["Our DFT code, r²SCAN single point with band energies, 2 runs (8 atoms, 72 k-points): 5 s (bands at 54 k-points) and 8 s (bands at 50 k-points) on 4 vCPUs (AMD EPYC).", "Our DFT code, r²SCAN single point with band energies, 4 runs (8 atoms, 72 k-points): from 5 s to 7 s (both of those: bands at 320 k-points) on 16 vCPUs (AMD EPYC), summing to 25 s.", "BoltzTraP2, band interpolation and Boltzmann transport (8 atoms, 3 bands, 551 irreducible k-points): 23 s on 4 vCPUs (Intel Xeon).", "Together these used 9.1 vCPU-minutes."]}}